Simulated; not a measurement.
{"series": "ZnO with 24 Mg on cation sites, in a cell of 48 formula units, as a film", "what_changes": "the strain", "about": "These values are gathered from the members' own records, and the series may have further members that aren't given here. A pair of members is compared in the methods that have both. The methods disagree on it if two put it in opposite orders, each by more than any stated margin, and it's otherwise too close to tell if one is within that margin. Signs are counted likewise. A percentage is null where the mean size is within the margin. Agreement between methods doesn't show that they're right.", "quantities": [{"quantity": "the wurtzite phase's gap, in eV", "methods_and_checks": ["DFT, from structures that the learned potential PET-MAD proposed. Each semilocal functional has its own relaxations, and any other method is a single point on those of r²SCAN+rVV10. A film is a bulk cell, strained from its own composition's stress-free wurtzite phase. The gap counts a defect's level. The nearest checks against measurements follow. The HSE06 gap, against AlScN, AlBN, AlYN and ZnMgO films: 12% off on 13 values (mark 10%); the changes are 39% off; 7 of 8 go the right way. This missed our marks."], "members": [{"member": "-3%", "r²SCAN+rVV10": 2.42, "r²SCAN": 2.46, "PBEsol": 1.83, "LDA": 1.95, "HSE06": 3.71}, {"member": "-2%", "r²SCAN+rVV10": 2.43, "r²SCAN": 2.47, "PBEsol": 1.84, "LDA": 1.97, "HSE06": 3.72}, {"member": "-1%", "r²SCAN+rVV10": 2.44, "r²SCAN": 2.47, "PBEsol": 1.85, "LDA": 1.98, "HSE06": 3.72}, {"member": "0%", "r²SCAN+rVV10": 2.44, "r²SCAN": 2.48, "PBEsol": 1.86, "LDA": 1.98, "HSE06": 3.71}, {"member": "1%", "r²SCAN+rVV10": 2.43, "r²SCAN": 2.47, "PBEsol": 1.84, "LDA": 1.98, "HSE06": 3.67}, {"member": "2%", "r²SCAN+rVV10": 2.41, "r²SCAN": 2.44, "PBEsol": 1.82, "LDA": 1.95, "HSE06": 3.63}, {"member": "3%", "r²SCAN+rVV10": 2.42, "r²SCAN": 2.43, "PBEsol": 1.81, "LDA": 1.96, "HSE06": 3.62}], "agreement": {"margin": 0.03, "all methods": {"on_each_member's_sign": {"agree": 7, "disagree": 0}, "on_each_pair's_order": {"agree": 0, "disagree": 0, "too_close_to_tell": 21}}, "r²SCAN against r²SCAN+rVV10": {"on_each_member's_sign": {"agree": 7, "disagree": 0}, "on_each_pair's_order": {"agree": 0, "disagree": 0, "too_close_to_tell": 21}, "mean_difference": 0.0329, "mean_absolute_difference_as_percent_of_the_mean_size": 1.4, "mean_absolute_difference_in_changes_between_members_as_percent_of_their_mean_size": null}, "PBEsol against r²SCAN+rVV10": {"on_each_member's_sign": {"agree": 7, "disagree": 0}, "on_each_pair's_order": {"agree": 0, "disagree": 0, "too_close_to_tell": 21}, "mean_difference": -0.591, "mean_absolute_difference_as_percent_of_the_mean_size": 24.4, "mean_absolute_difference_in_changes_between_members_as_percent_of_their_mean_size": null}, "LDA against r²SCAN+rVV10": {"on_each_member's_sign": {"agree": 7, "disagree": 0}, "on_each_pair's_order": {"agree": 0, "disagree": 0, "too_close_to_tell": 21}, "mean_difference": -0.46, "mean_absolute_difference_as_percent_of_the_mean_size": 19.0, "mean_absolute_difference_in_changes_between_members_as_percent_of_their_mean_size": null}, "HSE06 against r²SCAN+rVV10": {"on_each_member's_sign": {"agree": 7, "disagree": 0}, "on_each_pair's_order": {"agree": 0, "disagree": 0, "too_close_to_tell": 21}, "mean_difference": 1.26, "mean_absolute_difference_as_percent_of_the_mean_size": 51.7, "mean_absolute_difference_in_changes_between_members_as_percent_of_their_mean_size": null}}}, {"quantity": "the barrier to uniform reversal by the layered hexagonal structure, in meV per formula unit", "methods_and_checks": ["DFT, from structures that the learned potential PET-MAD proposed. Each semilocal functional has its own relaxations, and any other method is a single point on those of r²SCAN+rVV10. A film is a bulk cell, strained from its own composition's stress-free wurtzite phase. A barrier is its top over the starting state, so it leaves out the larger climb from any lower structure on the way. Barriers have no measured values. The nearest checks against measurements follow, for r²SCAN+rVV10. The steepest slope of a uniform reversal's energy against its polarisation, in stress-free cells, against alloy films' coercive fields: 4.0 times as large on 9 values (mark 50%). This missed our marks. In clamped AlScN it's 6 times. Films switch by nuclei and moving walls. That slope's relative changes, against those of coercive fields: the changes are 39% off; 12 of 14 go the right way. This met our marks."], "members": [{"member": "-3%", "r²SCAN+rVV10": 372.8, "r²SCAN": 364.2, "PBEsol": 342.1, "LDA": 368.0, "HSE06": 390.7}, {"member": "-2%", "r²SCAN+rVV10": 303.1, "r²SCAN": 304.3, "PBEsol": 291.3, "LDA": 310.3, "HSE06": 334.0}, {"member": "-1%", "r²SCAN+rVV10": 233.6, "r²SCAN": 237.9, "PBEsol": 228.5, "LDA": 240.6, "HSE06": 267.7}, {"member": "0%", "r²SCAN+rVV10": 170.8, "r²SCAN": 177.3, "PBEsol": 170.8, "LDA": 177.2, "HSE06": 206.7}, {"member": "1%", "r²SCAN+rVV10": 115.0, "r²SCAN": 123.1, "PBEsol": 119.2, "LDA": 120.8, "HSE06": 151.6}, {"member": "2%", "r²SCAN+rVV10": 65.8, "r²SCAN": 74.8, "PBEsol": 73.4, "LDA": 71.1, "HSE06": 101.7}, {"member": "3%", "r²SCAN+rVV10": 23.6, "r²SCAN": 32.7, "PBEsol": 33.6, "LDA": 28.5, "HSE06": 56.5}], "agreement": {"margin": 2.0, "all methods": {"on_each_member's_sign": {"agree": 7, "disagree": 0}, "on_each_pair's_order": {"agree": 21, "disagree": 0}}, "r²SCAN against r²SCAN+rVV10": {"on_each_member's_sign": {"agree": 7, "disagree": 0}, "on_each_pair's_order": {"agree": 21, "disagree": 0}, "mean_difference": 4.23, "mean_absolute_difference_as_percent_of_the_mean_size": 3.6, "mean_absolute_difference_in_changes_between_members_as_percent_of_their_mean_size": 4.4}, "PBEsol against r²SCAN+rVV10": {"on_each_member's_sign": {"agree": 7, "disagree": 0}, "on_each_pair's_order": {"agree": 21, "disagree": 0}, "mean_difference": -3.69, "mean_absolute_difference_as_percent_of_the_mean_size": 5.4, "mean_absolute_difference_in_changes_between_members_as_percent_of_their_mean_size": 10.4}, "LDA against r²SCAN+rVV10": {"on_each_member's_sign": {"agree": 7, "disagree": 0}, "on_each_pair's_order": {"agree": 21, "disagree": 0}, "mean_difference": 4.54, "mean_absolute_difference_as_percent_of_the_mean_size": 3.2, "mean_absolute_difference_in_changes_between_members_as_percent_of_their_mean_size": 2.5}, "HSE06 against r²SCAN+rVV10": {"on_each_member's_sign": {"agree": 7, "disagree": 0}, "on_each_pair's_order": {"agree": 21, "disagree": 0}, "mean_difference": 32.0, "mean_absolute_difference_as_percent_of_the_mean_size": 17.5, "mean_absolute_difference_in_changes_between_members_as_percent_of_their_mean_size": 4.2}}}, {"quantity": "the barrier on the lowest free path found, in meV per formula unit", "methods_and_checks": ["DFT, from structures that the learned potential PET-MAD proposed. Each semilocal functional has its own relaxations, and any other method is a single point on those of r²SCAN+rVV10. A film is a bulk cell, strained from its own composition's stress-free wurtzite phase. A barrier is its top over the starting state, so it leaves out the larger climb from any lower structure on the way. On a free path the rows of atoms needn't reverse in step, so its barrier depends on the cell's size. The main method is r²SCAN+rVV10. The other methods have only the saddle that is highest in the main one. Barriers have no measured values. The nearest checks against measurements follow, for r²SCAN+rVV10. The steepest slope of a uniform reversal's energy against its polarisation, in stress-free cells, against alloy films' coercive fields: 4.0 times as large on 9 values (mark 50%). This missed our marks. In clamped AlScN it's 6 times. Films switch by nuclei and moving walls. That slope's relative changes, against those of coercive fields: the changes are 39% off; 12 of 14 go the right way. This met our marks."], "members": [{"member": "-3%", "r²SCAN+rVV10": 68.7, "r²SCAN": 63.0, "PBEsol": 60.1, "LDA": 67.4, "HSE06": 57.5}, {"member": "-2%", "r²SCAN+rVV10": 65.5, "r²SCAN": 60.3, "PBEsol": 57.6, "LDA": 64.4, "HSE06": 55.5}, {"member": "-1%", "r²SCAN+rVV10": 62.0, "r²SCAN": 57.4, "PBEsol": 55.8, "LDA": 62.3, "HSE06": 53.2}, {"member": "0%", "r²SCAN+rVV10": 58.1, "r²SCAN": 54.0, "PBEsol": 52.6, "LDA": 58.4, "HSE06": 50.6}, {"member": "1%", "r²SCAN+rVV10": 53.5, "r²SCAN": 50.3, "PBEsol": 48.6, "LDA": 53.7, "HSE06": 48.5}, {"member": "2%", "r²SCAN+rVV10": 49.2, "r²SCAN": 47.6, "PBEsol": 45.9, "LDA": 49.7, "HSE06": 50.1}, {"member": "3%", "note": "Its rows are in step at its top.", "r²SCAN+rVV10": 23.5, "r²SCAN": 32.5, "PBEsol": 33.3, "LDA": 28.2, "HSE06": 56.2}], "agreement": {"margin": 2.0, "all methods": {"on_each_member's_sign": {"agree": 7, "disagree": 0}, "on_each_pair's_order": {"agree": 11, "disagree": 4, "too_close_to_tell": 6}}, "r²SCAN against r²SCAN+rVV10": {"on_each_member's_sign": {"agree": 7, "disagree": 0}, "on_each_pair's_order": {"agree": 21, "disagree": 0}, "mean_difference": -2.2, "mean_absolute_difference_as_percent_of_the_mean_size": 8.8, "mean_absolute_difference_in_changes_between_members_as_percent_of_their_mean_size": 29.8}, "PBEsol against r²SCAN+rVV10": {"on_each_member's_sign": {"agree": 7, "disagree": 0}, "on_each_pair's_order": {"agree": 20, "disagree": 0, "too_close_to_tell": 1}, "mean_difference": -3.8, "mean_absolute_difference_as_percent_of_the_mean_size": 12.1, "mean_absolute_difference_in_changes_between_members_as_percent_of_their_mean_size": 37.2}, "LDA against r²SCAN+rVV10": {"on_each_member's_sign": {"agree": 7, "disagree": 0}, "on_each_pair's_order": {"agree": 21, "disagree": 0}, "mean_difference": 0.514, "mean_absolute_difference_as_percent_of_the_mean_size": 2.2, "mean_absolute_difference_in_changes_between_members_as_percent_of_their_mean_size": 12.1}, "HSE06 against r²SCAN+rVV10": {"on_each_member's_sign": {"agree": 7, "disagree": 0}, "on_each_pair's_order": {"agree": 12, "disagree": 4, "too_close_to_tell": 5}, "mean_difference": -1.27, "mean_absolute_difference_as_percent_of_the_mean_size": 20.0, "mean_absolute_difference_in_changes_between_members_as_percent_of_their_mean_size": 89.0}}}, {"quantity": "the polarisation that reverses by the layered hexagonal structure, in μC/cm²", "methods_and_checks": ["DFT, from structures that the learned potential PET-MAD proposed. Each semilocal functional has its own relaxations, and any other method is a single point on those of r²SCAN+rVV10. A film is a bulk cell, strained from its own composition's stress-free wurtzite phase. The nearest checks against measurements follow, for r²SCAN+rVV10. The polarisation, against the remanent one of AlScN, AlBN, AlYN, AlGdN, GaScN and ZnMgO films: 7% off on 15 values (mark 10%); the changes are 37% off; 6 of 6 go the right way. This met our marks."], "members": [{"member": "-3%", "r²SCAN+rVV10": 94.3, "r²SCAN": 93.7, "PBEsol": 93.9, "LDA": 96.6}, {"member": "-2%", "r²SCAN+rVV10": 89.8, "r²SCAN": 89.4, "PBEsol": 89.5, "LDA": 92.0}, {"member": "-1%", "r²SCAN+rVV10": 85.3, "r²SCAN": 85.0, "PBEsol": 85.1, "LDA": 87.4}, {"member": "0%", "r²SCAN+rVV10": 80.6, "r²SCAN": 80.5, "PBEsol": 80.6, "LDA": 82.6}, {"member": "1%", "r²SCAN+rVV10": 75.7, "r²SCAN": 75.8, "PBEsol": 75.9, "LDA": 77.6}, {"member": "2%", "r²SCAN+rVV10": 70.1, "r²SCAN": 70.8, "PBEsol": 70.7, "LDA": 71.9}, {"member": "3%", "r²SCAN+rVV10": 62.7, "r²SCAN": 64.6, "PBEsol": 64.3, "LDA": 64.6}], "agreement": {"margin": 0.3, "all methods": {"on_each_member's_sign": {"agree": 7, "disagree": 0}, "on_each_pair's_order": {"agree": 21, "disagree": 0}}, "r²SCAN against r²SCAN+rVV10": {"on_each_member's_sign": {"agree": 7, "disagree": 0}, "on_each_pair's_order": {"agree": 21, "disagree": 0}, "mean_difference": 0.186, "mean_absolute_difference_as_percent_of_the_mean_size": 0.7, "mean_absolute_difference_in_changes_between_members_as_percent_of_their_mean_size": 7.0}, "PBEsol against r²SCAN+rVV10": {"on_each_member's_sign": {"agree": 7, "disagree": 0}, "on_each_pair's_order": {"agree": 21, "disagree": 0}, "mean_difference": 0.214, "mean_absolute_difference_as_percent_of_the_mean_size": 0.6, "mean_absolute_difference_in_changes_between_members_as_percent_of_their_mean_size": 5.7}, "LDA against r²SCAN+rVV10": {"on_each_member's_sign": {"agree": 7, "disagree": 0}, "on_each_pair's_order": {"agree": 21, "disagree": 0}, "mean_difference": 2.03, "mean_absolute_difference_as_percent_of_the_mean_size": 2.5, "mean_absolute_difference_in_changes_between_members_as_percent_of_their_mean_size": 1.6}}}]}